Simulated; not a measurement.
{"formula": "MgNi", "space_group": "Pm-3m", "property": "orbital make-up of the electronic states", "method": {"name": "r²SCAN, with Löwdin's projections of the states", "program": "our DFT code", "known_error": "In our tests on 61 crystals, our DFT code and VASP agreed within 0.05 eV on a centre and 1 point on a share nine times in ten, but another choice of orbitals often changes a share by 10 to 60% of itself, and typically moves a centre by 0.1 eV, or by 0.3 for an early metal's d and 0.7 for a metal's p."}, "notes": ["Our DFT code projects the states on free atoms' orbitals, made orthogonal by Löwdin's method, and our own script averages over energy, so counts and shares are approximate.", "A shell's centre is the mean energy of the middle 80% of its filled states, over all its element's atoms, and its marks are the means around their 10% and 90% points. Its count includes its share of the bonds, so a formally empty shell has one too.", "Energies are from the Fermi level, and states are counted down to −12 eV. A shell may have gaps between its marks, so its centre is a mean and needn't be a level. Weight in a distant band can pull a mark far out, and the centre too.", "Densities of states are of both spins, and are converged to about 5%, except beside narrow peaks and in dips. Those at the Fermi level are averaged over about 0.1 eV, so beside a steep edge they take in its tail."], "caution": "Some of these results are doubtful; see the notes after them.", "structure": {"cell": {"a": 3.016}, "sites": [["Mg", "1a", 0, 0, 0], ["Ni", "1b", 0.5, 0.5, 0.5]], "relaxed_in": "r²SCAN", "starting_structure": "a calculated one from the Open Quantum Materials Database"}, "values": {"filled_shells": {"Ni 3d": {"electrons_per_atom": 9.1, "centre_eV": -1.69, "lower_mark_eV": -2.7, "upper_mark_eV": -1.0}}, "states_at_the_fermi_level_per_eV_per_atom": 0.31, "mean_states_per_eV_per_atom_in_ranges_from_the_fermi_level": {"−1.5 to 0 eV": 1.56, "−0.3 to 0 eV": 0.38, "0 to 0.3 eV": 0.43, "0 to 1.5 eV": 0.38}, "shares_at_the_fermi_level_percent": {"Ni 3d": 47, "the rest": 53}, "states_at_the_fermi_level_per_eV_per_atom_of_its_element": {"Ni 3d": 0.29}}, "ground_state": {"method": "r²SCAN", "program": "our DFT code", "energy_above_hull_meV_per_atom": 57, "magnetic_order": "ferromagnetic"}, "notes_on_the_results": {"notes": ["Within 1.5 eV of the Fermi level the density of states, per eV and atom and averaged over about 0.1 eV, is highest (4.58) at −1.45 eV. It stays above half of that from −1.78 to −1.07 eV, which reaches beyond those 1.5 eV. Within 1.5 eV of the Fermi level it is lowest (0.27) at the upper end of that range.", "The rest of the states lies in shells that aren't named, such as most elements' outer s, or in no orbital, as between the atoms. At the Fermi level it is so large that the named shells are a poor description. Most metals' empty p shells aren't projected on, so their neighbours' counts and shares take in part of that weight.", "The remaining notes are on the crystal's structure and ground state.", "The crystal's relaxation began in space group Pmma with 4 atoms in the primitive cell, and ended within 0.03 Å of the higher symmetry of space group Pm-3m.", "Another structure of this formula, one built by analogy with a form of MgCo, in space group Fd-3m, lies 50 meV per atom below the crystal.", "DFT often gives a metal weak moments that the real one lacks, so this one's may not be real."]}, "run_times": {"this_property": ["Our DFT code, r²SCAN single point with density of states (4 atoms, 768 k-points, 4,950-point k-mesh for the density of states, spin-polarised): 36 s on 4 vCPUs (AMD EPYC)."]}}